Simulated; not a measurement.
{"formula": "BaBe2SnCl8", "space_group": "R-3", "property": "relaxed structure and formation energy", "method": {"name": "r²SCAN+rVV10", "program": "dft"}, "notes": ["A learned potential took the relaxation's first steps, and DFT finished it. No distortion of lower symmetry was looked for, except any that an order of spins or orbitals brings, so the crystal may be unstable against one.", "The values with spin–orbit coupling rest on a further run, with no atom moved. All the others leave it out.", "The hull is built from a list of measured and predicted phases of these elements, in the same method. Most of those were relaxed by a learned potential and then loosely by DFT, which in a few left the potential's cell as it was.", "A label such as Cl1 counts that element's sites, in the structure's order.", "The formation energy is relative to bcc Ba, hcp Be, grey Sn and Cl₂ molecules.", "Our list of phases has no other structure of this formula, so none was compared.", "The gap of a halide in r²SCAN+rVV10 is typically 25 to 35% too narrow, by our tests.", "With spin–orbit coupling a gap in r²SCAN+rVV10 is usually too narrow, so it needn't be nearer the real one than the gap without."], "values": {"formation_energy_eV_per_atom": -1.901, "energy_above_hull_meV_per_atom": 22, "cohesive_energy_eV_per_atom": 3.9, "band_gap_eV": 4.15, "gap_is_direct": false, "least_direct_gap_eV": 4.21, "density_g_per_cm3": 3.25, "volume_Å3_per_atom": 23.75, "magnetic_order": "none", "formation_energy_with_spin_orbit_eV_per_atom": -1.898, "band_gap_with_spin_orbit_eV": 3.9, "least_direct_gap_with_spin_orbit_eV": 3.96, "dimensions_of_bonding": 3, "is_polar": false, "nearest_neighbours_Å": {"Be–Cl": 2.0, "Sn–Cl": 2.85, "Ba–Cl": 3.32}, "neighbours": {"Ba": "12 Cl (6 at 3.32 and 6 at 3.54 Å) [BaCl₁₂ cuboctahedron]", "Be": "4 Cl (1 at 2.00 and 3 at 2.02 Å) [BeCl₄ tetrahedron]", "Sn": "6 Cl at 2.85 Å [SnCl₆ octahedron]", "Cl1": "1 Be at 2.00 Å and 3 Ba at 3.54 Å", "Cl2": "1 Be at 2.02 Å, 1 Sn at 2.85 Å and 1 Ba at 3.32 Å"}, "lowest_mixture_of_other_formulas": [{"formula": "BaBeCl4", "space_group": "P2_1/c", "share_of_atoms": 0.5, "formation_energy_eV_per_atom": -2.382, "structure_is_by_analogy": true}, {"formula": "BeCl2", "space_group": "I4_1/acd", "share_of_atoms": 0.25, "formation_energy_eV_per_atom": -1.707, "structure_is_from": "the Materials Project"}, {"formula": "SnCl2", "space_group": "Pnma", "share_of_atoms": 0.25, "formation_energy_eV_per_atom": -1.218, "structure_is_from": "the Materials Project"}], "energy_above_that_mixture_meV_per_atom": 22}, "structure": {"cell": {"a": 6.132, "c": 26.258}, "sites": [["Ba", "3a", 0, 0, 0], ["Be", "6c", 0, 0, 0.2555], ["Sn", "3b", 0, 0, 0.5], ["Cl", "6c", 0, 0, 0.3317], ["Cl", "18f", 0.0031, 0.3762, 0.4359]], "relaxed_in": "r²SCAN+rVV10", "before_relaxation": {"source": "a calculated one from the Alexandria database", "space_group": "R-3", "cell": {"a": 6.228, "c": 27.088}, "sites": [["Ba", "3a", 0, 0, 0], ["Be", "6c", 0, 0, 0.2547], ["Sn", "3b", 0, 0, 0.5], ["Cl", "6c", 0, 0, 0.3288], ["Cl", "18f", 0.0081, 0.3744, 0.4355]]}}, "notes_on_the_results": {"notes": ["Through its 12 Cl, Ba shares edges with 6 Ba and 6 Be, and corners with 6 Sn. Through its 4 Cl, Be shares edges with 3 Ba, and corners with 3 Sn. Through its 6 Cl, Sn shares corners with 6 Ba and 6 Be.", "No moments survive from a start with parallel spins.", "The band gap is indirect, from a point near k = (0.15, 0.1, 0.2) to the zone-boundary point k = (0, 0, 1.5). The least direct gap lies at the zone-boundary point k = (0, 0, 1.5). Here k is in the reciprocal axes of the conventional cell."], "on_the_method": {"known_error": "On compounds with a large volume per atom in our tests, it missed measured formation enthalpies by 0.06 eV per atom and volumes by 1.7% on average. Its competing phases and elements may have used any of our builds. Put on one zero, their energies agreed within 0.13 meV per atom in nine of ten, but about one magnetic run in fifty ended in another state."}}, "run_times": {"relaxation_and_ground_state": ["The learned potential PET-MAD, first guess at the structure, which DFT may not use (12 atoms): 14 s on 4 vCPUs (AMD EPYC).", "r²SCAN+rVV10 single point, 2 runs (12 atoms): 7 s (25 k-points) and 16 s (32 k-points, spin-polarised) on 4 vCPUs (Intel Xeon).", "r²SCAN+rVV10 single point (12 atoms, 196 k-points): 12 s on 16 vCPUs (Intel Xeon).", "r²SCAN+rVV10 relaxation (12 atoms, 32 k-points, 7 steps): 20 s on 4 vCPUs (Intel Xeon).", "r²SCAN+rVV10 single point with band energies, 2 runs (12 atoms, 32 k-points): 9 s (bands at 41 k-points) and 13 s (bands at 51 k-points) on 16 vCPUs (Intel Xeon).", "r²SCAN+rVV10 single point with band energies (12 atoms, 32 k-points, bands at 15 k-points): 13 s on 4 vCPUs (Intel Xeon).", "r²SCAN+rVV10+SOC single point with band energies, 2 runs (12 atoms, 25 k-points): 8 s (with a search for the band edges over many further k-points) and 14 s (bands at 8 k-points) on 16 vCPUs (Intel Xeon).", "Together these used 20 vCPU-minutes."]}}